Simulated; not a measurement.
{"formula": "FeGeOTe", "space_group": "P2_12_12_1", "property": "relaxed structure and formation energy", "method": {"name": "r²SCAN", "program": "dft", "known_error": "On compounds other than oxides and halides in our tests, it missed measured formation enthalpies by 0.06 eV per atom and volumes by 1.6% on average. Its competing phases and elements may have used any of our builds. Put on one zero, their energies agreed within 0.13 meV per atom in nine of ten, but about one magnetic run in fifty ended in another state."}, "notes": ["A learned potential took the relaxation's first steps, and DFT finished it. No distortion of lower symmetry was looked for, except any that an order of spins or orbitals brings, so the crystal may be unstable against one.", "The values with spin–orbit coupling rest on a further run, with no atom moved and the spins started along c. All the others leave it out.", "The hull is built from a list of measured and predicted phases of these elements, in the same method. Most of those were relaxed by a learned potential and then loosely by DFT, which in a few left the potential's cell as it was.", "In our tests the cohesive energies of 22 transition metals missed by 0.4 eV per atom on average, and a compound carries its elements' errors in proportion.", "Our list of phases has no other structure of this formula, so none was compared.", "r²SCAN can choose the wrong magnetic order, or give one to a crystal that really has none."], "caution": "Some of these results are doubtful; see the notes after them.", "structure": {"cell": {"a": 5.89, "b": 6.709, "c": 8.374}, "sites": [["Fe", "4a", 0.0305, 0.1964, 0.0041], ["Ge", "4a", 0.0632, 0.6468, 1.026], ["O", "4a", 0.2375, 0.4178, 1.0142], ["Te", "4a", 0.255, 0.0178, 0.749]], "relaxed_in": "r²SCAN", "before_relaxation": {"source": "a calculated one from the Open Quantum Materials Database", "space_group": "P2_12_12_1", "cell": {"a": 6.135, "b": 6.579, "c": 8.18}, "sites": [["Fe", "4a", 0.0062, 0.2054, 0.013], ["Ge", "4a", 0.0652, 0.6713, 0.9939], ["O", "4a", 0.2238, 0.4319, 0.9977], ["Te", "4a", 0.2494, 0.0032, 0.7536]]}}, "values": {"formation_energy_eV_per_atom": -0.53, "energy_above_hull_meV_per_atom": 229, "cohesive_energy_eV_per_atom": 3.94, "band_gap_eV": 0.16, "gap_is_direct": false, "least_direct_gap_eV": 0.18, "density_g_per_cm3": 5.46, "volume_Å3_per_atom": 20.68, "magnetic_order": "antiferromagnetic", "kind_of_order_is_decided_in_this_method": true, "net_moment_μB_per_formula_unit": 0.0, "formation_energy_with_spin_orbit_eV_per_atom": -0.525, "band_gap_with_spin_orbit_eV": 0.13, "dimensions_of_bonding": 3, "is_polar": false, "nearest_neighbours_Å": {"Ge–O": 1.85, "Fe–O": 1.89, "Fe–Te": 2.78}, "neighbours": {"Fe": "2 O at 1.89 and 1.92 Å (153° apart), 4 Te (2 at 2.78 to 2.80 and 2 at 3.25 to 3.46 Å), 2 Fe at 3.03 Å and 1 Ge at 3.03 Å [FeO₂Te₄ octahedron, uneven bonds, angles 76 to 105°]", "Ge": "1 O at 1.85 Å, 3 Te (1 at 2.84, 1 at 3.09 and 1 at 3.11 Å) and 1 Fe at 3.03 Å [GeOTe₃, with angles of 90 to 149°; 1 more Te at 3.59 Å]", "O": "1 Ge at 1.85 Å and 2 Fe at 1.89 and 1.92 Å", "Te": "4 Fe (2 at 2.78 to 2.80 and 2 at 3.25 to 3.46 Å) and 3 Ge (1 at 2.84, 1 at 3.09 and 1 at 3.11 Å)"}, "shortest_distances_of_other_pairs_Å": {"Ge–Ge": 3.28}, "lowest_mixture_of_other_formulas": [{"formula": "Fe3O4", "space_group": "Fd-3m", "share_of_atoms": 0.438, "formation_energy_eV_per_atom": -1.639, "structure_is_from": "the Materials Project"}, {"formula": "GeTe", "space_group": "R-3m", "share_of_atoms": 0.375, "formation_energy_eV_per_atom": -0.066, "structure_is_from": "Alexandria"}, {"formula": "FeTe", "space_group": "Cmme", "share_of_atoms": 0.125, "formation_energy_eV_per_atom": -0.134, "structure_is_from": "the Materials Project"}, {"formula": "Ge", "share_of_atoms": 0.062}], "energy_above_that_mixture_meV_per_atom": 229}, "notes_on_the_results": {"notes": ["Through its 2 O and 4 Te, Fe shares faces with 2 Fe and 1 Ge, edges with 2 Ge, and corners with 8 Fe (Fe–Te–Fe 120 to 178°) and 7 Ge. Through its 1 O and 3 Te, Ge shares a face with 1 Fe, edges with 2 Fe, and corners with 7 Fe and 6 Ge (Ge–Te–Ge 64 to 172°).", "The formation energy is relative to ferromagnetic bcc Fe, diamond Ge, O₂ molecules and trigonal Te.", "The band gap is indirect, from a point near k = (0.13, 0, 0.1) to a point near k = (0.08, 0, 0.12). At their nearest, the two edges' k-points lie 0.18 Å⁻¹ apart. The least direct gap lies at a point near k = (0.11, 0, 0.11). Here k is in the reciprocal axes of the conventional cell.", "Spin–orbit coupling changes the gap by at most a third, and on average narrows the direct gaps by under a third of the least one, so the bands are taken not to be inverted by it.", "Without a U, the gap in r²SCAN of a compound with moments on an open d shell can be several times too narrow."]}, "run_times": {"relaxation_and_ground_state": ["The learned potential PET-OMat, first guess at the structure, which DFT may not use (16 atoms): 15 s on 4 vCPUs (AMD EPYC).", "r²SCAN single point, 2 runs (16 atoms): 32 s (144 k-points, light settings) and 43 s (36 k-points, spin-polarised) on 4 vCPUs (AMD EPYC).", "r²SCAN single point, 26 runs (spin-polarised): from 17 s (16 atoms, 144 k-points, light settings) to 54 s (16 atoms, 280 k-points) on 16 vCPUs (AMD EPYC), summing to 14 min.", "r²SCAN relaxation, 3 runs (16 atoms, spin-polarised): from 36 s (120 k-points, 2 steps) to 62 s (72 k-points, 9 steps) on 16 vCPUs (AMD EPYC), summing to 2.5 min.", "r²SCAN single point with band energies, 7 runs (16 atoms, spin-polarised): from 13 s (36 k-points, bands at 20 k-points) to 95 s (120 k-points, bands at 125 k-points) on 16 vCPUs, summing to 5.0 min.", "r²SCAN+SOC single point with band energies, 2 runs (16 atoms, 36 k-points): 34 s (bands at 20 k-points) and 68 s (with a search for the band edges over many further k-points) on 16 vCPUs (AMD EPYC).", "Together these used 6.3 vCPU-hours."]}}